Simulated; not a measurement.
{"formula": "BaIn6Sn", "space_group": "P4/mmm", "property": "Mössbauer parameters", "of": {"nucleus": "119Sn"}, "method": {"name": "r²SCAN", "program": "dft", "known_error": "In our tests its isomer shifts missed 27 measured ones by 0.12 mm/s on average, and its splittings were typically a quarter off, and too large for tin(II)."}, "notes": ["The parameters are for atoms at rest. Velocities are for the γ ray of 23.87 keV. The splitting has the sign of eQVzz, for the excited level's tabulated quadrupole moment Q of −132 mb (Stone, IAEA, INDC(NDS)-0833, 2021).", "The isomer shift is against CaSnO₃ or SnO₂, from the density at the nucleus by a straight line that is fitted to the measured shifts of 27 sites. How well it ranks similar crystals hasn't been tested.", "Spin–orbit coupling is left out, which can move the gradients at and beside In and Sn. In our tests it moved some heavy elements' by next to nothing, and Bi's in Bi₂Se₃ by over half.", "The remaining notes are on the crystal's structure and ground state.", "r²SCAN puts grey tin, the reference for Sn, about 0.1 eV per atom too far below white tin, the metal (against the real difference in Mehl et al., arXiv:2010.07168). So a metal's formation energy can be about 0.1 eV too high for each Sn atom, as our fit to measured intermetallics also finds, with a wide scatter. That changes its energy above the hull only where elemental Sn is a competing phase."], "structure": {"cell": {"a": 5.363, "c": 8.423}, "sites": [["Ba", "1a", 0, 0, 0], ["In", "2h", 0.5, 0.5, 0.1684], ["In", "4i", 0, 0.5, 0.3206], ["Sn", "1b", 0, 0, 0.5]], "relaxed_in": "r²SCAN", "starting_structure": "a calculated one from the Alexandria database"}, "values": {"sites": {"Sn": {"isomer_shift_mm_per_s": 2.25, "quadrupole_splitting_mm_per_s": 0.52, "Vzz_1e21_V_per_m2": -6.3, "asymmetry": 0, "Vzz_axis": "along c"}}}, "ground_state": {"method": "r²SCAN", "program": "dft", "energy_above_hull_meV_per_atom": 28, "magnetic_order": "none"}, "notes_on_the_results": {"notes": ["By Löwdin's projections, Sn's valence shell holds 1.35 s and 2.58 p electrons, of which the p orbital along the axis of Vzz holds 0.93 electrons, and the two across it 0.83 each on average. These counts move charge from anions to cations, so they compare only between sites with like neighbours, and to about 0.03 electron. In our tests an imbalance of under 0.2 electron followed the gradient poorly. In a few test crystals an s electron was worth about +3.6 mm/s of shift, and a p electron −0.4."]}, "run_times": {"this_property": ["r²SCAN single point with electric field gradients (8 atoms, 1,620 k-points): 14 s on 16 vCPUs (AMD EPYC).", "r²SCAN single point with electric field gradients (8 atoms, 720 k-points): 22 s on 4 vCPUs (AMD EPYC).", "r²SCAN single point (8 atoms, 384 k-points): 19 s on 4 vCPUs (AMD EPYC).", "Together these used 6.5 vCPU-minutes."]}}